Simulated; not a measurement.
{"formula": "Sr3CrN3", "space_group": "P6_3/m", "property": "surface energy and work function", "of": {"face": "(0 0 0 1)", "termination": "Sr3CrN3, with Sr3CrN3 at 2.61 Å beneath it as cut"}, "method": {"name": "r²SCAN on a slab", "program": "dft", "known_error": "In our r²SCAN tests, work functions were 0.2 eV too low on average and up to 0.7 (37 faces of 16 crystals), and five elements' mean surface energies within 21% of measurement; compounds' are untested."}, "notes": ["The surface stress is rough: in our test on one face of a metal, it went from 0.8 to 1.9 N/m with the mesh and the thickness.", "The cut breaks 11.4 Sr–N (2.66 Å) bonds per nm², for the two new faces together.", "The slab is bare and stoichiometric. A learned potential (PET-OMat) chose its cut and starting positions, from which r²SCAN relaxed it. A reconstruction may have been missed, and no other thickness was tried."], "caution": "The crystal's structure or ground state is in some doubt; see the notes after the results.", "structure": {"cell": {"a": 7.787, "c": 5.211}, "sites": [["Sr", "6h", 0.3569, 0.0832, 0.25], ["Cr", "2c", "1/3", "2/3", 0.25], ["N", "6h", 0.1224, 0.684, 0.25]], "relaxed_in": "r²SCAN", "starting_structure": "a calculated one from the Materials Project", "slab": {"atoms": 42, "thickness_A": 15.6, "surface_cell": {"a": 7.79, "b": 7.79, "gamma": 120.0}}}, "values": {"surface_energy_J_per_m2": 0.73, "work_function_eV": 2.39, "tensile_surface_stress_averaged_over_directions_N_per_m": 1.3, "outer_atoms_move_out_from_slab_middle_A": {"Sr": -0.01, "Cr": -0.09, "N": -0.07}}, "ground_state": {"method": "r²SCAN", "program": "dft", "energy_above_hull_meV_per_atom": 0, "magnetic_order": "none"}, "notes_on_the_results": {"notes": ["The slab has a gap of 0.18 eV, at whose middle the Fermi level is taken.", "The remaining notes are on the crystal's structure and ground state.", "The ground state's bands, in r²SCAN, touch or overlap only slightly, and that functional can close a real gap."]}, "run_times": {"this_property": ["The learned potential PET-OMat, first guess at the structure, which DFT may not use (14 atoms): 8 s on 4 vCPUs (Intel Xeon).", "The learned potential PET-OMat, screening and relaxations of candidate slabs, 3 runs (at most 112 atoms): from 49 s (1 face) to 9.1 min (13 faces) on 16 vCPUs (AMD EPYC), summing to 11 min.", "r²SCAN relaxation in a fixed cell, 3 runs (cell with vacuum): from 21 s (42 atoms, 25 k-points, 4 steps) to 61 s (42 atoms, 20 k-points, 6 steps) on 16 vCPUs (AMD EPYC), summing to 1.8 min.", "r²SCAN single point, 5 runs: from 11 s (14 atoms, 637 k-points) to 67 s (42 atoms, 42 k-points, cell with vacuum) on 16 vCPUs (AMD EPYC), summing to 2.6 min.", "r²SCAN single point (14 atoms, 672 k-points): 73 s on 4 vCPUs (AMD EPYC 9R45).", "r²SCAN single point with band energies (42 atoms, 49 k-points, bands at 8 k-points, cell with vacuum): 30 s on 16 vCPUs (AMD EPYC).", "Together these used 4.5 vCPU-hours.", "These runs were for 3 cuts of its faces together."]}}